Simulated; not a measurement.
{"formula": "Ta14WFe", "space_group": "Cmmm", "property": "relaxed structure and formation energy", "method": {"name": "r²SCAN", "program": "dft", "known_error": "On magnetic metals in our tests, it missed measured formation enthalpies by 0.08 eV per atom and volumes by 2% on average. Its competing phases and elements may have used any of our builds. Put on one zero, their energies agreed within 0.13 meV per atom in nine of ten, but about one magnetic run in fifty ended in another state."}, "notes": ["A learned potential took the relaxation's first steps, and DFT finished it. No distortion of lower symmetry was looked for, except any that an order of spins or orbitals brings, so the crystal may be unstable against one.", "The values with spin–orbit coupling rest on a further run, with no atom moved and the spins started along c. All the others leave it out.", "The hull is built from a list of measured and predicted phases of these elements, in the same method. Most of those were relaxed by a learned potential and then loosely by DFT, which in a few left the potential's cell as it was.", "In our tests the cohesive energies of 22 transition metals missed by 0.4 eV per atom on average, and a compound carries its elements' errors in proportion.", "The states at the Fermi level are averaged over about 0.1 eV.", "A label such as Ta1 counts that element's sites, in the structure's order.", "The formation energy is relative to bcc Ta, bcc W and ferromagnetic bcc Fe.", "Our list of phases has no other structure of this formula, so none was compared.", "r²SCAN puts the magnetic metals Cr, Fe and Co too low in energy beside many of their compounds, so one that has been made can seem unstable, most of all where that element is among its competing phases. In our tests, the formation energies of CoSb, Co₂P, Zr₂Co, HfCo₂, FeGe, FeSi and Cr₃Si lay about 0.1 to 0.2 eV per atom above measured ones, but those of Pt's alloys with Cr or Fe (CrPt₃, FePt, FePt₃ and Fe₃Pt) lay about as far below.", "r²SCAN can give a metal moments that are too large, or that the real one lacks, and can choose the wrong order."], "structure": {"cell": {"a": 6.525, "b": 9.284, "c": 9.224}, "sites": [["Ta", "2a", 0, 0, 0], ["Ta", "2b", 0.5, 0, 0], ["Ta", "4e", 0.25, 0.25, 0], ["Ta", "4f", 0.25, 0.25, 0.5], ["Ta", "8n", 0, 0.2504, 0.2488], ["Ta", "8o", 0.249, 0, 0.2623], ["W", "2c", 0.5, 0, 0.5], ["Fe", "2d", 0, 0, 0.5]], "relaxed_in": "r²SCAN", "before_relaxation": {"source": "a guess, made by putting other elements into a known structure and scaling its cell", "space_group": "Cmmm", "cell": {"a": 6.526, "b": 9.237, "c": 9.23}, "sites": [["Ta", "2a", 0, 0, 0], ["Ta", "2b", 0.5, 0, 0], ["Ta", "4e", 0.25, 0.25, 0], ["Ta", "4f", 0.25, 0.25, 0.5], ["Ta", "8n", 0, 0.2508, 0.2482], ["Ta", "8o", 0.2495, 0, 0.2596], ["W", "2c", 0.5, 0, 0.5], ["Fe", "2d", 0, 0, 0.5]]}}, "values": {"formation_energy_eV_per_atom": 0.009, "energy_above_hull_meV_per_atom": 43, "cohesive_energy_eV_per_atom": 7.74, "band_gap_eV": 0.0, "states_at_fermi_level_per_eV_per_atom": 1.01, "unenhanced_sommerfeld_coefficient_mJ_per_K2_per_mol_of_atoms": 2.39, "density_g_per_cm3": 16.48, "volume_Å3_per_atom": 17.46, "magnetic_order": "antiferromagnetic", "kind_of_order_is_decided_in_this_method": true, "net_moment_μB_per_formula_unit": 0.0, "formation_energy_with_spin_orbit_eV_per_atom": 0.008, "band_gap_with_spin_orbit_eV": 0.0, "states_at_fermi_level_with_spin_orbit_per_eV_per_atom": 1.04, "dimensions_of_bonding": 3, "is_polar": false, "nearest_neighbours_Å": {"Ta–Fe": 2.73, "Ta–W": 2.74, "Ta–Ta": 2.82}, "neighbours": {"Ta1 and Ta2": "14 Ta at 2.84 to 3.27 Å", "Ta3": "14 Ta (8 at 2.82 to 2.84 and 6 at 3.26 to 3.35 Å)", "Ta4": "10 Ta (4 at 2.83, 4 at 3.19 and 2 at 3.26 Å), 2 Fe at 2.84 Å and 2 W at 2.84 Å", "Ta5": "12 Ta (8 at 2.82 to 2.84 and 4 at 3.26 to 3.27 Å), 1 W at 3.28 Å and 1 Fe at 3.28 Å", "Ta6": "1 Fe at 2.73 Å, 1 W at 2.74 Å and 12 Ta at 2.84 to 3.35 Å", "W": "12 Ta (4 at 2.74, 4 at 2.84 and 4 at 3.28 Å) and 2 Fe at 3.26 Å", "Fe": "12 Ta (4 at 2.73, 4 at 2.84 and 4 at 3.28 Å) and 2 W at 3.26 Å"}, "lowest_mixture_of_other_formulas": [{"formula": "Ta", "space_group": "P-42_1m", "share_of_atoms": 0.615, "formation_energy_eV_per_atom": -0.01, "lies_below_the_elements_reference": true, "structure_is_from": "the Materials Project"}, {"formula": "Ta3W", "space_group": "Immm", "share_of_atoms": 0.25, "formation_energy_eV_per_atom": -0.064, "structure_is_from": "Alexandria"}, {"formula": "Ta7Fe6", "space_group": "R-3m", "share_of_atoms": 0.135, "formation_energy_eV_per_atom": -0.089, "structure_is_from": "the Materials Project"}], "energy_above_that_mixture_meV_per_atom": 43}, "run_times": {"relaxation_and_ground_state": ["The learned potential PET-OMat, first guess at the structure, which DFT may not use (16 atoms): 8 s on 4 vCPUs (AMD EPYC).", "r²SCAN single point, 2 runs (16 atoms): 18 s (144 k-points, light settings) and 23 s (32 k-points, spin-polarised) on 4 vCPUs (Intel Xeon).", "r²SCAN single point, 17 runs (spin-polarised): from 8 s (16 atoms, 128 k-points, light settings) to 2.1 min (32 atoms, 384 k-points) on 16 vCPUs, summing to 8.4 min.", "r²SCAN relaxation, 4 runs (spin-polarised): from 33 s (16 atoms, 144 k-points, 5 steps) to 3.6 min (32 atoms, 384 k-points, 5 steps) on 16 vCPUs, summing to 6.8 min.", "r²SCAN single point with band energies (32 atoms, 384 k-points, bands at 91 k-points, spin-polarised): 3.8 min on 16 vCPUs (Intel Xeon).", "r²SCAN single point with density of states (32 atoms, 48 k-points, 384-point k-mesh for the density of states, spin-polarised): 47 s on 16 vCPUs (AMD EPYC).", "r²SCAN+SOC single point with density of states (32 atoms, 48 k-points, 384-point k-mesh for the density of states): 8.6 min on 16 vCPUs (Intel Xeon).", "Together these used 7.6 vCPU-hours."]}}